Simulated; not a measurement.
{"formula": "Tl2BaTiS4", "space_group": "Pmn2_1", "property": "electric field gradients and quadrupole couplings", "method": {"name": "r²SCAN+rVV10", "program": "dft", "known_error": "In our tests on 74 crystals, 83 quadrupole couplings of various elements lay typically 10% from the measured ones, and within 25% four times in five, though small ones can be far off."}, "notes": ["The gradients are for atoms at rest. Vzz is the tensor's principal value of largest size. A coupling is the size of eQVzz/h, for the isotope's tabulated quadrupole moment Q (Stone, IAEA, INDC(NDS)-0833, 2021). A site's number counts its element's sites in the structure's order.", "Spin–orbit coupling is left out, which can move the gradients at and beside Tl. In our tests it moved some heavy elements' by next to nothing, and Bi's in Bi₂Se₃ by over half.", "We haven't compared a gradient at Tl with measurement, so the known error doesn't cover it.", "The remaining notes are on the crystal's structure and ground state.", "The gap in r²SCAN+rVV10 is typically 20 to 30% too narrow, by our tests.", "With spin–orbit coupling a gap in r²SCAN+rVV10 is usually too narrow, so it needn't be nearer the real one than the gap without."], "caution": "Some of these results are doubtful; see the notes after them.", "values": {"sites": {"Tl": {"Vzz_1e21_V_per_m2": -16.4, "asymmetry": 0.52}, "Ba": {"Vzz_1e21_V_per_m2": 8.14, "asymmetry": 0.63, "isotope": "137Ba", "quadrupole_coupling_size_MHz": 46.5, "highest_NQR_line_MHz": 24.7}, "Ti": {"Vzz_1e21_V_per_m2": 2.34, "asymmetry": 0.82, "Vzz_axis": "along c (towards a neighbouring S)", "isotope": "49Ti", "quadrupole_coupling_size_MHz": 13.9, "highest_NQR_line_MHz": 2.77}, "S1": {"Vzz_1e21_V_per_m2": 1.41, "asymmetry": 0.5, "isotope": "33S", "quadrupole_coupling_size_MHz": 2.37, "highest_NQR_line_MHz": 1.23}, "S2": {"Vzz_1e21_V_per_m2": 2.68, "asymmetry": 0.97, "isotope": "33S", "quadrupole_coupling_size_MHz": 4.49, "highest_NQR_line_MHz": 2.57}, "S3": {"Vzz_1e21_V_per_m2": -1.84, "asymmetry": 0.88, "isotope": "33S", "quadrupole_coupling_size_MHz": 3.1, "highest_NQR_line_MHz": 1.74}}}, "structure": {"cell": {"a": 8.256, "b": 9.588, "c": 6.189}, "sites": [["Tl", "4b", 0.2001, 0.1376, 0], ["Ba", "2a", 0, 0.4108, 0.4735], ["Ti", "2a", 0, 0.7111, 0.9091], ["S", "2a", 0, 0.4775, 0.9746], ["S", "2a", 0, 0.7269, 0.5438], ["S", "4b", 0.2355, 0.8183, 1.003]], "relaxed_in": "r²SCAN+rVV10", "starting_structure": "a calculated one from the Alexandria database"}, "ground_state": {"method": "r²SCAN+rVV10", "program": "dft", "energy_above_hull_meV_per_atom": 91, "magnetic_order": "none"}, "notes_on_the_results": {"notes": ["Where the asymmetry is near 1, Vzz's sign and axis say little."]}, "run_times": {"this_property": ["r²SCAN+rVV10 single point with electric field gradients (16 atoms, 72 k-points): 64 s on 4 vCPUs (Intel Xeon)."]}}